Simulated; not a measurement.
{"formula": "Zr2Fe12P7", "space_group": "P-6", "property": "optical response and colour of a metal", "method": {"name": "r²SCAN", "program": "dft", "known_error": "In our tests on 21 metals, its reflectance near 633 nm missed the measured one by 4 percentage points in the median, but by 19 to 28 in copper, TiN and AuAl₂, and in an earlier test by 38 in VN."}, "notes": ["The spectrum is that of independent particles, without local fields or spin–orbit coupling. The free electrons' damping isn't calculated, but taken as 0.1 eV. The transitions between bands are smeared by 0.1 eV, and their lifetimes, which would smooth peaks and dips, are left out.", "A reflectance is a flat surface's at normal incidence, and the colour is that of its mirror reflection in daylight. They and ε are means over polarisations. The film is free-standing and has that mean ε, and the sunlight is AM1.5G. The sphere is far smaller than the wavelength, and a value for a range is a mean over photon energy.", "The lowest plasmon is taken as the first energy at which ε₁ rises through zero with an ε₂ under 2, or under 5 if that zero is sharp. The strongest peak of energy loss can lie far higher. Over 8 eV ε₁ often grazes zero, so the plasmon can be many eV wide, and another zero could have counted. Its energy hasn't been tested against measurement.", "The remaining notes are on the crystal's structure and ground state.", "r²SCAN puts the magnetic metals Cr, Fe and Co too low in energy beside many of their compounds, so one that has been made can seem unstable, most of all where that element is among its competing phases.", "r²SCAN can give a metal moments that are too large, or that the real one lacks, and can choose the wrong order."], "caution": "The crystal's structure or ground state is in some doubt; see the notes after the results.", "values": {"unscreened_plasma_energy_of_free_electrons_eV": 1.09, "polarisation_of_plasmon_and_onset": "along c", "lowest_plasmon_eV": 22.55, "interband_onset_eV": null, "reflectance_percent": {"450 nm": 50, "550 nm": 51, "633 nm": 53, "650 nm": 53}, "permittivity_at_633_nm": {"ε1": 7.8, "ε2": 25}, "interband_ε2": {"0.5 eV": 32, "0.75 eV": 31, "1 eV": 34, "1.25 eV": 32, "1.5 eV": 28, "2 eV": 25, "3 eV": 17, "5 eV": 9.6}, "colour_CIELAB": {"L*": 77, "a*": 1, "b*": 2, "C*": 2}, "sunlight_absorbed_by_an_opaque_piece_percent": 46, "daylight_through_a_10_nm_film_percent": 20, "width_of_hyperbolic_range_eV": null, "absorption_of_a_small_sphere_in_water_um2_per_um3": {"400 to 700 nm": 11, "700 to 1350 nm": 3.5}, "mean_interband_ε2_from_800_to_2500_nm": 31}, "structure": {"cell": {"a": 8.845, "c": 3.637}, "sites": [["Zr", "1a", 0, 0, 0], ["Zr", "1d", "1/3", "2/3", 0.5], ["Fe", "3j", 0.0919, 0.3937, 0], ["Fe", "3j", 0.3859, 0.2105, 0], ["Fe", "3k", 0.052, 0.7687, 0.5], ["Fe", "3k", 0.5472, 0.1178, 0.5], ["P", "1e", "2/3", "1/3", 0], ["P", "3j", 0.0845, 0.6385, 0], ["P", "3k", 0.2574, 0.0431, 0.5]], "relaxed_in": "r²SCAN", "starting_structure": "a measured one from the Crystallography Open Database"}, "ground_state": {"method": "r²SCAN", "program": "dft", "energy_above_hull_meV_per_atom": 9, "magnetic_order": "antiferromagnetic", "kind_of_order_is_decided_in_this_method": false}, "notes_on_the_results": {"notes": ["The free electrons' plasma energy is 1.09 eV (0.4 across c and 1.8 along c). The plasmon is given for light polarised along c, where the crystal conducts best. That polarisation's ε₁ first rises through zero at 0.29 eV, but with an ε₂ of 35 that is too damped to count as a plasmon. The lowest zero that is sharp, or has little loss, is the plasmon at 22.55 eV.", "For light polarised along c, the ε₂ of the transitions between bands is already over 1 at 0.3 eV, the lowest energy that is looked at, so no onset is given. A clear window, in which it stays under 1 just above the plasmon, is looked for only where the plasmon lies under 5 eV.", "At 633 nm, depending on the polarisation, it reflects 56% across c and 49% along c, a contrast of 8 points by the unrounded values.", "The absorption of a small sphere of it in water has no strong, clear peak between 0.5 and 5 eV, but rises to 48 μm² per μm³ by 5 eV. The sphere's plasmon needs ε₁ near −3.5 and a small ε₂.", "From 5.85 eV to 6.87 eV, ε₁ is negative for one polarisation and positive for another, and that is the widest of several such stretches. But to count as hyperbolic it has to be larger in size than ε₂ in both, and no such range is 0.05 eV wide. Within that stretch it comes nearest at 6.43 eV, where ε is −0.38 + 7.6i across c and 0.53 + 7.4i along c.", "These are the figures of the magnetic order that is given, and can change much with that order. The plasma energy and colour can be far off if the moments are false. Its free electrons move almost only along one direction. Such a metal often opens a gap by a Peierls distortion, which needs a larger cell or less symmetry than the relaxation allows. Its magnetic order, with its orbitals, has less symmetry than the structure, and so adds to any difference between polarisations. Domains, or warmth, would average that part out.", "The order of its spins splits polarisations that the structure makes alike, so its contrast between polarisations and any hyperbolic range may owe something to that order, and aren't given as values.", "The remaining notes are on the crystal's structure and ground state.", "The magnetic order is undecided, since the lowest states are too close to rank with confidence."]}, "run_times": {"this_property": ["r²SCAN single point with independent-particle optics (42 atoms, 252 k-points, 298 empty bands, spin-polarised): 10 h on 32 vCPUs (AMD EPYC)."]}}